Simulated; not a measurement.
{"formula": "AuIn8Sn2", "space_group": "C2/m", "property": "electric field gradients and quadrupole couplings", "method": {"name": "r²SCAN", "program": "dft", "known_error": "These runs use's own PAW data, which differ from the ground state's."}, "notes": ["The gradients are for atoms at rest. Vzz is the tensor's principal value of largest size. A coupling is the size of eQVzz/h, for the isotope's tabulated quadrupole moment Q (Stone, IAEA, INDC(NDS)-0833, 2021). A site's number counts its element's sites in the structure's order.", "Spin–orbit coupling is left out, which can move the gradients at and beside Au, In and Sn. In our tests it moved some heavy elements' by next to nothing, and Bi's in Bi₂Se₃ by over half.", "The remaining notes are on the crystal's structure and ground state.", "r²SCAN puts grey tin, the reference for Sn, about 0.1 eV per atom too far below white tin, the metal (against the real difference in Mehl et al., arXiv:2010.07168). So a metal's formation energy can be about 0.1 eV too high for each Sn atom, as our fit to measured intermetallics also finds, with a wide scatter. That changes its energy above the hull only where elemental Sn is a competing phase."], "caution": "Some of these results are doubtful; see the notes after them.", "structure": {"cell": {"a": 17.361, "b": 5.166, "c": 6.716, "beta": 104.67}, "sites": [["Au", "2a", 0, 0, 0], ["In", "4i", 0.1137, 0, 0.7655], ["In", "4i", 0.1565, 0, 0.2863], ["In", "4i", 0.2969, 0, 0.9378], ["In", "4i", 0.5038, 0, 0.7712], ["Sn", "4i", 0.3462, 0, 0.4509]], "relaxed_in": "r²SCAN", "starting_structure": "a calculated one from the Alexandria database"}, "values": {"sites": {"Au": {"Vzz_1e21_V_per_m2": -7.34, "asymmetry": 0.08, "Vzz_axis": "towards a neighbouring In", "isotope": "197Au", "quadrupole_coupling_size_MHz": 97.1, "highest_NQR_line_MHz": 48.6}, "In1": {"Vzz_1e21_V_per_m2": -8.51, "asymmetry": 0.81, "isotope": "115In", "quadrupole_coupling_size_MHz": 159, "highest_NQR_line_MHz": 25.0}, "In2": {"Vzz_1e21_V_per_m2": 4.93, "asymmetry": 0.23, "isotope": "115In", "quadrupole_coupling_size_MHz": 92.1, "highest_NQR_line_MHz": 15.3}, "In3": {"Vzz_1e21_V_per_m2": 5.46, "asymmetry": 0.38, "isotope": "115In", "quadrupole_coupling_size_MHz": 102, "highest_NQR_line_MHz": 16.8}, "In4": {"Vzz_1e21_V_per_m2": 2.98, "asymmetry": 0.61, "isotope": "115In", "quadrupole_coupling_size_MHz": 55.6, "highest_NQR_line_MHz": 8.99}, "Sn": {"Vzz_1e21_V_per_m2": -5.47, "asymmetry": 0.66}}}, "ground_state": {"method": "r²SCAN", "program": "dft", "energy_above_hull_meV_per_atom": null, "magnetic_order": "none"}, "notes_on_the_results": {"notes": ["At Au, a coarser mesh of k-points changes the gradient by 13%.", "By Löwdin's projections in the DFT code, Au's d orbitals hold 9.63 electrons, and dxy + dx²−y² − (dxz + dyz)/2 − dz² is +0.03, with z along the axis of Vzz. These counts move charge from anions to cations, so they compare only between sites with like neighbours, and to about 0.03 electron. A positive imbalance makes Vzz more positive, but uneven p orbitals, which aren't counted, often outweigh it.", "The gradient at Au is less sure than the known error says. Those of linear gold(I) were 11 to 38% too small, and those of square-planar gold(III) up to 1.9 mm/s off, most of all where the measured one is near zero.", "At In1, In2, In3, In4 and Sn, a coarser mesh of k-points may change the gradient by up to a quarter, or by 0.04 × 10²¹ V/m² where it is small.", "Where the asymmetry is near 1, Vzz's sign and axis say little.", "The remaining notes are on the crystal's structure and ground state.", "We don't give the energy above the hull, which is in doubt."]}, "run_times": {"this_property": ["r²SCAN single point with electric field gradients (11 atoms, 800 k-points): 39 s on 16 vCPUs (Intel Xeon).", "r²SCAN single point with electric field gradients on a coarser k-mesh as a check (11 atoms, 360 k-points): 82 s on 4 vCPUs (Intel Xeon).", "r²SCAN single point (11 atoms, 360 k-points): 20 s on 16 vCPUs (AMD EPYC).", "Together these used 21 vCPU-minutes."]}}